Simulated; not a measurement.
{"formula": "Li4GaRuO6", "space_group": "C2", "property": "magnetic ground state among collinear orders", "method": {"name": "r²SCAN", "program": "dft", "known_error": "On insulators without a U in our tests, it told rightly whether a magnet has a net moment or is an antiferromagnet in 124 of 135, missed measured ordered moments by 0.4 μB on average, and gave an order to 9 of 22 that really have none. Its competing phases and elements may have used any of our builds. Put on one zero, their energies agreed within 0.13 meV per atom in nine of ten, but about one magnetic run in fifty ended in another state."}, "notes": ["The moments are spins alone, and a site's is that within a sphere whose radius is about 0.4 of its atom's shortest bond. That holds only a third to three quarters of a 4d or 5d ion's spin.", "A label such as O1 counts that element's sites, in the structure's order."], "caution": "Some of these results are doubtful; see the notes after them.", "structure": {"cell": {"a": 5.069, "b": 8.759, "c": 5.072, "beta": 109.74}, "sites": [["Li", "2a", 0, 0, 0], ["Li", "2a", 0, 0.3201, 0], ["Li", "2a", 0, 0.6577, 0], ["Li", "2b", 0, 0.1596, 0.5], ["Ga", "2b", 0, 0.8262, 0.5], ["Ru", "2b", 0, 0.4922, 0.5], ["O", "4c", 0.2241, 0.6579, 0.7328], ["O", "4c", 0.2428, 0.4842, 0.2717], ["O", "4c", 0.2494, 0.8376, 0.2699]], "relaxed_in": "r²SCAN", "starting_structure": "a calculated one from the Open Quantum Materials Database"}, "values": {"magnetic_order": "antiferromagnetic", "kind_of_order_is_decided_in_this_method": true, "net_moment_μB_per_formula_unit": 0.0, "site_moments_μB": {"Ru": [1.6, -1.6], "O1": [0.1, -0.1], "O2": [0.11, -0.11], "O3": [0.12, -0.12]}, "list_of_orders": [{"order": "the ground state's order (spins opposed in half of the Ru–Ru pairs at 5.07 Å and all at 5.84 Å)", "energy_meV_per_magnetic_atom": -24}, {"order": "spins opposed in 3/4 of the Ru–Ru pairs at 5.07 Å and all at 5.84 Å", "energy_meV_per_magnetic_atom": -23}, {"order": "spins opposed in 3/4 of the Ru–Ru pairs at 5.07 Å and none at 5.84 Å", "energy_meV_per_magnetic_atom": -23}, {"order": "spins opposed in half of the Ru–Ru pairs at 5.07 Å and none at 5.84 Å", "energy_meV_per_magnetic_atom": -20}, {"order": "parallel spins", "energy_meV_per_magnetic_atom": 0}]}, "ground_state": {"method": "r²SCAN", "program": "dft", "energy_above_hull_meV_per_atom": 12}, "notes_on_the_results": {"notes": ["By their coarse meshes of k-points, the list's energies can be several meV off.", "Spins are opposed in half of the Ru–Ru pairs at 5.07 Å and in all at 5.84 Å. The spins form alternating (110) layers, 4.2 Å apart.", "This is the lowest state found from seven collinear starts. The list's distances and energies, per Ru, are from rougher runs with fewer k-points, on the structure relaxed from parallel spins. With the two compared states relaxed and with the full k-points, this state lies 24 meV per Ru below parallel spins. The list leaves out further states, from −4.5 up.", "By our own fit to the orders' energies, the Ru–Ru pairs at 5.07 Å favour opposed spins, yet this order has half of them parallel. So a non-collinear order, which this search leaves out, is likely to be lower.", "Without a U, the gap in r²SCAN of a compound with moments on an open d shell can be several times too narrow.", "The ground state leaves out spin–orbit coupling, which is strong on Ru, and can change or remove the moments, and with them the order and any gap."]}}